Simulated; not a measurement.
{"formula": "Li2ScHfPd2In2", "space_group": "P-4m2", "property": "plasma frequency and Fermi velocity", "method": {"name": "r²SCAN", "program": "The DFT code and BoltzTraP2 26.3.1", "known_error": "In our tests on 28 metals, its plasma frequencies missed the measured ones by 13% in the median and were mostly too high, most of all in the magnets Fe and FeSn, at 1.7 and 2.6 times the measured."}, "notes": ["BoltzTraP2 interpolated the bands from 904 irreducible k-points. The sums over the Fermi surface are at 300 K, without spin–orbit coupling. The plasma frequency is Drude's, unscreened. All electrons are taken to have one mean free path λ, which isn't calculated. Correlations that make electrons heavier are left out."], "structure": {"cell": {"a": 4.607, "c": 6.488}, "sites": [["Li", "2g", 0, 0.5, 0.2469], ["Sc", "1a", 0, 0, 0], ["Hf", "1c", 0.5, 0.5, 0.5], ["Pd", "2g", 0, 0.5, 0.7426], ["In", "1b", 0.5, 0.5, 0], ["In", "1d", 0, 0, 0.5]], "relaxed_in": "r²SCAN", "starting_structure": "a calculated one from the Open Quantum Materials Database"}, "values": {"plasma_frequency_eV": 2.69, "rms_fermi_velocity_1e5_m_per_s": 3.24, "resistivity_times_mean_free_path_1e-16_ohm_m2": 23.6, "lowest_plasma_frequency_eV": 2.43, "highest_plasma_frequency_eV": 2.81, "resistivity_times_mean_free_path_along_best_axis_1e-16_ohm_m2": 22.0, "resistivity_times_mean_free_path_along_worst_axis_1e-16_ohm_m2": 27.6}, "ground_state": {"method": "r²SCAN", "program": "dft", "energy_above_hull_meV_per_atom": 0, "magnetic_order": "none"}, "notes_on_the_results": {"notes": ["The plasma frequency is 2.81 eV in the ab plane and 2.43 along c, with a root mean square of 2.69. On their own k-mesh, these sums have 0.45 states per eV and atom at the Fermi level.", "The resistivity times λ is 22.0 × 10⁻¹⁶ Ω m² in the ab plane and 27.6 along c, with a harmonic mean of 23.6."]}, "run_times": {"this_property": ["r²SCAN single point with band energies, 2 runs (8 atoms, 360 k-points): 26 s (bands at 60 k-points) and 39 s (bands at 144 k-points) on 4 vCPUs (Intel Xeon).", "r²SCAN single point with band energies, 5 runs (8 atoms, 360 k-points): from 17 s (bands at 320 k-points) to 33 s (bands at 904 k-points) on 16 vCPUs (Intel Xeon), summing to 2.2 min.", "BoltzTraP2, band interpolation and Boltzmann transport, 4 runs (8 atoms, 4 bands): from 2 s (60 irreducible k-points) to 6 s (904 irreducible k-points) on 4 vCPUs (Intel Xeon), summing to 16 s.", "Together these used 40 vCPU-minutes."]}}